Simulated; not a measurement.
{"formula": "Mn3Ir5", "space_group": "Cmmm", "property": "Mössbauer parameters", "of": {"nucleus": "193Ir"}, "method": {"name": "r²SCAN", "program": "dft", "known_error": "These runs use the DFT code's usual PAW data, as the ground state did."}, "notes": ["The hyperfine field rests on the calculated magnetic order, leaves out its orbital and dipolar parts, which can be as large, and isn't given as a value. It has hardly been tested at this nucleus, and may be several times off.", "Spin–orbit coupling is left out, which can move the gradients at and beside Ir. In our tests it moved some heavy elements' by next to nothing, and Bi's in Bi₂Se₃ by over half.", "The gradients are those of the magnetic state, whose order, uneven filling of the orbitals or slight distortion can give a site a gradient or an asymmetry that the structure's symmetry forbids.", "Where the asymmetry is near 1, the signs and Vzz's axis say little.", "The remaining notes are on the crystal's structure and ground state.", "r²SCAN can give a metal moments that are too large, or that the real one lacks, and can choose the wrong order.", "r²SCAN's large moments on Mn made several metals' volumes over 5% too large in our tests."], "values": {"sites": {"Ir1": {"isomer_shift_mm_per_s": 0.62, "quadrupole_splitting_mm_per_s": -1.42, "Vzz_1e21_V_per_m2": -8.28, "asymmetry": 0.86, "Vzz_axis": "along a", "contact_hyperfine_field_T": null}, "Ir2": {"isomer_shift_mm_per_s": 0.62, "quadrupole_splitting_mm_per_s": 1.58, "Vzz_1e21_V_per_m2": 9.27, "asymmetry": 0.81, "Vzz_axis": "at 26° to its shortest bond (to Mn)", "contact_hyperfine_field_T": null}, "Ir3": {"isomer_shift_mm_per_s": 0.57, "quadrupole_splitting_mm_per_s": -1.59, "Vzz_1e21_V_per_m2": -9.55, "asymmetry": 0.69, "Vzz_axis": "along c", "contact_hyperfine_field_T": null}}, "mean_isomer_shift_mm_per_s": 0.6}, "structure": {"cell": {"a": 7.438, "b": 7.696, "c": 3.849}, "sites": [["Mn", "2a", 0, 0, 0], ["Mn", "4j", 0, 0.2565, 0.5], ["Ir", "2b", 0.5, 0, 0], ["Ir", "4e", 0.25, 0.25, 0], ["Ir", "4h", 0.2467, 0, 0.5]], "relaxed_in": "r²SCAN", "starting_structure": "a calculated one from the Alexandria database"}, "ground_state": {"method": "r²SCAN", "program": "dft", "energy_above_hull_meV_per_atom": 37, "magnetic_order": "ferrimagnetic"}, "notes_on_the_results": {"notes": ["The parameters are for atoms at rest. Velocities are for the γ ray of 73 keV. The splitting has the sign of eQVzz, for the ground level's tabulated quadrupole moment Q of +751 mb (Stone, IAEA, INDC(NDS)-0833, 2021). A site's number counts its element's sites in the structure's order.", "At Ir1 the calculation gives a contact hyperfine field of −47.1 T, counted as positive along the crystal's net spin moment.", "At Ir2 the calculation gives a contact hyperfine field of −41.2 T, counted as positive along the crystal's net spin moment.", "At Ir3 the calculation gives a contact hyperfine field of −42.0 T, counted as positive along the crystal's net spin moment.", "By Löwdin's projections in the DFT code, Ir1's d orbitals hold 7.92 electrons, and dxy + dx²−y² − (dxz + dyz)/2 − dz² is +0.02, with z along the axis of Vzz; Ir2's d orbitals hold 7.99 electrons, and dxy + dx²−y² − (dxz + dyz)/2 − dz² is −0.12, with z along the axis of Vzz; Ir3's d orbitals hold 7.99 electrons, and dxy + dx²−y² − (dxz + dyz)/2 − dz² is +0.04, with z along the axis of Vzz. These counts move charge from anions to cations, so they compare only between sites with like neighbours, and to about 0.03 electron. A positive imbalance makes Vzz more positive, but uneven p orbitals, which aren't counted, often outweigh it.", "The isomer shift is against Ir metal, from the density at the nucleus by a straight line that is fitted to the measured shifts of 7 sites. So few sites make the known error itself unsure, and five of them are complex ions, which we calculated in salts of our own choice."]}, "run_times": {"this_property": ["r²SCAN single point with electric field gradients (8 atoms, 3,584 k-points, spin-polarised): 76 s on 16 vCPUs (Intel Xeon).", "r²SCAN single point with electric field gradients on a coarser k-mesh as a check (8 atoms, 1,728 k-points, spin-polarised): 58 s on 16 vCPUs (Intel Xeon).", "r²SCAN single point (8 atoms, 800 k-points, spin-polarised): 33 s on 16 vCPUs (AMD EPYC).", "Together these used 45 vCPU-minutes."]}}